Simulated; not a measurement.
{"material": "amorphous Cu₆₆Ni₁₉P₁₅", "nominal_atomic_percent": {"Cu": 66.0, "Ni": 19.0, "P": 15.0}, "how_its_cells_were_made": "The learned potential PET-MAD-S 1.6 cooled 6 melts of about 100 atoms (starting temperature 1400 to 1600 K) at 15 to 51 K/ps, with its pressure corrected to DFT's, to 45% of their starting temperature, and then to 300 K in a few ps. VASP, in r²SCAN at one k-point, without spin, then relaxed each glass's atoms and volume at 0 K. So fast a quench leaves more disorder than a real glass has, and the composition may really crystallise or unmix.", "cells": 6, "density": {"method": "The volume that VASP's r²SCAN gave after the learned potential's quench.", "known_error": "Against 31 measured amorphous metals it was 3% high on average, and its root-mean-square error in a change was 9%.", "g_per_cm3": 8.19}, "resistivity": {"method": "Calculated by the Kubo–Greenwood formula, in r²SCAN without spin, by our plane-wave PAW DFT code, at 500 eV on a shifted 3×3×3 mesh. The formula's delta function is broadened to a half-width of 0.1 eV at 1/e of its height. The cells' conductivities are averaged over the axes and then over the cells. The structure is VASP's relaxed one, with no thermal motion, so the temperature enters only by the Fermi function. Spin–orbit coupling, localisation beyond the cell, and a real sample's impurities, voids and surfaces are left out.", "known_error": "It narrowly missed our bar on 93 measured amorphous metals with under 40% of Mn, Fe and Co. It was about 10% low on average, and the root-mean-square error of the logarithm was 26% (32% among films), against 53% for one constant. By a split made afterwards, the 71 that are based on transition metals give 21% against 28%, with 83% of clearly different pairs in the right order, where our bar is 85%. All ten that measure over 300 µΩ cm came out at 0.4 to 0.7 of that. Only one of the 93 held nitrogen, and none was a boride or phosphide of an early transition metal.", "numerical_tests": "In tests on other cells, a 4×4×4 mesh moved seven resistivities by −2 to +7%. In PBEsol, 200 atoms moved three glasses' by about 1%, and raised a better conductor's by 19%. Our own sum on VASP's matrix elements agreed within 3% in three cells, in r²SCAN and PBEsol.", "cautions": ["Some of these results are doubtful; see the notes after them."], "at_300_k_microohm_cm": 125.0, "its_standard_error_over_the_cells": 6.0, "by_cell_microohm_cm": {"1": 119.0, "2": 120.0, "3": 116.0, "4": 115.0, "5": 135.0, "6": 155.0}, "at_other_broadenings_microohm_cm": {"0.05 eV": 138.0, "0.2 eV": 123.0, "0.4 eV": 127.0}, "notes_on_the_results": {"cautions": ["In cells 1, 3 and 4, the program found no broadening at which the conductivity is level at 300 K.", "Among the checked alloys that were calculated at 100 to 200 µΩ cm, one constant did as well as this method (22%), so a small difference from another such alloy may not be real."]}}, "thermal_conductivity": {"method": "The electrons' part is from the same Kubo–Greenwood sums, in r²SCAN without spin, by our plane-wave PAW DFT code. The vibrations' part is by the harmonic theory of Allen and Feldman, in r²SCAN without spin, by our plane-wave PAW DFT code. That relaxed the atoms of cells 1 and 2 again, and found the force constants by perturbation theory, at 500 eV and Γ with the levels smeared by 0.2 eV. They were interpolated to 4×4×4 wavevectors, and the theory's delta function was given a standard deviation of 0.55 to 0.56 meV. The structure is frozen at every temperature. Anharmonicity and the long free paths of sound waves are left out.", "known_error": "It failed our check on 17 totals from laboratories, with a root-mean-square error of the logarithm of 44%, against 42% for a guess from one resistivity for all. Without one paper's three Fe–Sn films, whose values are indirect, those are 27 and 39%. By a split made afterwards, the seven non-magnetic ones, all bulk glasses of Zr or Pd, give 9 and 15%, but are too few to judge by. The electrons' part has the resistivity's error. In five non-magnetic glasses the vibrations' part was 0.4 to 0.8 of what the measured total leaves after the Wiedemann–Franz law. Only room temperature was compared.", "total_at_300_k_w_per_m_k": 6.6, "electrons_part_at_300_k_w_per_m_k": 5.84, "their_lorenz_number_v2_per_k2": 2.43e-08, "vibrations_part_at_300_k_w_per_m_k": 0.76, "total_by_temperature_w_per_m_k": {"100 K": 2.53, "150 K": 3.59, "200 K": 4.61, "250 K": 5.61, "300 K": 6.6, "400 K": 8.56, "500 K": 10.5, "600 K": 12.5}}, "thermopower": {"method": "The same Kubo–Greenwood sums, in r²SCAN without spin, by our plane-wave PAW DFT code.", "known_error": "It isn't converged in the mesh or the broadening, and halving or doubling that flipped its sign in about a third of 270 alloys. In three papers' nine glasses, eight of them based on Ca or Ga, its sign was right, and its root-mean-square error was 4 µV/K, against 6 for guessing zero. It didn't follow their changes with composition.", "at_300_k_microvolt_per_k": -0.1, "its_standard_error_over_the_cells": 3.0, "at_other_broadenings_microvolt_per_k": {"0.05 eV": -5.8, "0.2 eV": 1.6}}, "density_of_states": {"method": "Our sums over the same levels, in r²SCAN without spin, by our plane-wave PAW DFT code, each broadened by exp(−x²/s²) with s = 0.15 eV, and counting both spins.", "known_error": "It wasn't checked against measurements. A measured Sommerfeld coefficient is larger than the bare one, by the electrons' coupling to vibrations and spins.", "at_the_fermi_level_per_ev_and_atom": 0.35, "bare_sommerfeld_coefficient_mj_per_k2_and_mole_of_atoms": 0.82, "by_depth_below_the_fermi_level_per_ev_and_atom": {"0.5 eV": 0.5, "1 eV": 0.9, "1.5 eV": 1.44, "2 eV": 2.41, "2.5 eV": 2.56, "3 eV": 2.43, "3.5 eV": 2.35, "4 eV": 2.27, "4.5 eV": 1.4, "5 eV": 0.68, "5.5 eV": 0.47, "6 eV": 0.41, "6.5 eV": 0.33, "7 eV": 0.29, "7.5 eV": 0.28, "8 eV": 0.22}}, "thermodynamics": {"method": "Our harmonic sums over the modes of cells 1 and 2, in r²SCAN without spin, by our plane-wave PAW DFT code, at constant volume and with no part for electrons or spins.", "known_error": "They weren't checked against measurements. They leave out anharmonicity, expansion, the glass transition and the configurational entropy.", "heat_capacity_j_per_g_k": {"100 K": 0.26, "150 K": 0.332, "200 K": 0.369, "250 K": 0.389, "300 K": 0.401, "400 K": 0.414, "500 K": 0.42, "600 K": 0.424}, "vibrational_entropy_at_300_k_j_per_k_and_mole_of_atoms": 32.9, "zero_point_energy_mev_per_atom": 33.6}, "notes_on_the_results": {"remarks": ["1 of the 6 melts showed Bragg peaks at first, and ended amorphous only when cooled again, faster."]}, "run_times": ["r²SCAN ground state and Kubo–Greenwood sums in our DFT code, 6 runs (99 to 101 atoms): 186 to 229 s each on 16 vCPUs (AMD EPYC).", "r²SCAN relaxation, perturbation theory and Allen–Feldman sums in our DFT code, 2 runs (99 to 101 atoms): 685 to 791 s each on 16 vCPUs (AMD EPYC)."]}